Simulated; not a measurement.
{"formula": "Ga8BiAs7", "space_group": "F-43m", "property": "vacancy", "of": {"defect": "As vacancy", "site": ["As", "24g", 0.0001, 0.25, 0.25], "charge": 0}, "method": {"name": "r²SCAN supercell, relaxed in a fixed cell", "program": "dft", "known_error": "In 25 pure metals the vacancy's energy was 0.3 eV from the measured one on average and up to 1.1 eV off, and five vacancies other than O's in compounds with a gap were 0.2 to 1.1 eV too low; no alloy or metallic compound was checked, and of magnetic compounds only two oxides, whose O vacancies were 0.3 and 0.9 eV too high."}, "notes": ["It is in a supercell of 64 atoms that repeats every 11.5 Å.", "In the compound the chemical potential of As is at most its element's, and wherever it is lower, the vacancy costs less by as much.", "This functional tends to spread electrons that may really be localised, with a distortion and a deep level, and no starting structure was made to localise one.", "Only the neutral defect was calculated, though in a crystal with a gap a charged one may cost less.", "An element's sites are numbered in the order in which the structure lists them.", "The values leave out spin–orbit coupling.", "The remaining notes are on the crystal's structure and ground state.", "Without spin–orbit coupling, the gap in r²SCAN of a compound of Pb, Bi or Po can be far wider than the real one, as it is in PbTe and Bi₂Te₃.", "With spin–orbit coupling a gap in r²SCAN is usually too narrow, so it needn't be nearer the real one than the gap without."], "caution": "Some of these results are doubtful; see the notes after them.", "values": {"formation_energy_with_its_atom_put_in_its_element_eV": 2.95, "the_same_with_no_atom_moved_eV": 3.64, "element_as": "black As (space group Cmce, not its usual form)", "change_of_net_moment_muB": null}, "structure": {"cell": {"a": 11.507}, "sites": [["Ga", "16e", 0.1312, 0.1312, 0.1312], ["Ga", "16e", 0.6246, 0.6246, 0.6246], ["Bi", "4a", 0, 0, 0], ["As", "4b", 0.5, 0.5, 0.5], ["As", "24g", 0.0001, 0.25, 0.25]], "relaxed_in": "r²SCAN", "starting_structure": "an ordered model of a disordered alloy, made by putting other elements into a structure from the Materials Project or the Crystallography Open Database and relaxing it with the learned potential PET-OMat"}, "ground_state": {"method": "r²SCAN", "program": "dft", "energy_above_hull_meV_per_atom": 37, "magnetic_order": "none"}, "notes_on_the_results": {"notes": ["Of the sites that DFT relaxed, the cheapest is As2.", "Relaxing moves the nearest atoms: 4 Ga by between 0.45 Å inwards and 0.26 Å outwards. The only distance that shortens by 0.4 Å or more, to under 3.6 Å, is Ga–Ga, from 3.87 to 2.66 Å.", "It has no moment in this cell, where both spins share an odd number of electrons equally, though a lone vacancy would have at least one unpaired. The crystal's gap in r²SCAN is 0.22 eV, and the vacancy leaves 1.0 electrons in the conduction band or near it. Electrons or holes crowd the band of so small a cell, and an estimate of that, 0.24 eV, has been taken off the energy. Even so, the vacancy's energy can lie 0.5 eV from a lone one's.", "A learned potential (PET-OMat) gave DFT its first guess. It also pushed the atoms around this vacancy to look for other minima, and found two low ones. None of those led DFT to a clearly lower form. From the undistorted crystal, DFT reached the same energy. Also relaxed: As2 from a pushed guess, 0.05 eV higher (its largest move is Ga's 2.50 Å and its shortest new contact is Ga–Ga at 2.44 Å); As2 from another pushed guess, 0.11 eV higher (its largest move is Ga's 0.61 Å, its shortest new contact is Ga–Ga at 2.66 Å and its highest filled level lies about 0.1 eV above the valence band). A further site was relaxed only with that potential, which can't rule out As1."]}, "run_times": {"this_property": ["The learned potential PET-OMat, relaxations of a supercell with a vacancy (63 atoms, 2 defect positions): 55 s on 16 vCPUs (AMD EPYC).", "r²SCAN relaxation in a fixed cell, 6 runs (2×2×2 k-mesh): from 43 s (63 atoms, 5 steps) to 2.5 min (63 atoms, spin-polarised, 7 steps) on 16 vCPUs (AMD EPYC), summing to 7.7 min.", "r²SCAN single point, 12 runs (63 atoms): from 32 s (2×2×2 k-mesh) to 2.7 min (32 k-points, spin-polarised) on 16 vCPUs (AMD EPYC), summing to 13 min.", "r²SCAN single point, 2 runs (16 atoms): 13 s (32 k-points) and 15 s (128 k-points) on 4 vCPUs (AMD EPYC).", "Together these used 5.7 vCPU-hours.", "Its runs, timed or not, include those on the perfect crystal, but not any shared ones behind its element's energy."]}}